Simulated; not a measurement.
{"formula": "BaCaPb", "space_group": "Pnma", "property": "Seebeck coefficient against doping and temperature", "of": {"carriers": "holes"}, "method": {"name": "Boltzmann equation at a constant relaxation time, on r²SCAN's bands with spin–orbit coupling", "program": "The DFT code and BoltzTraP2 26.3.1", "known_error": "In our tests on 18 doped crystals with gaps under 1 eV in r²SCAN, it missed 76 measured coefficients by 24 μV/K in the median, and nine in ten by under 100. Our checks add no k-points between the lines that a note describes, so a value can occasionally be off by several times what they show, above all where many bands cross near an edge, as in a supercell."}, "notes": ["The undoped values hang on the gap, and the coefficient above all on the assumption that electrons and holes have the same relaxation time. At 300 K they hold only for a perfect crystal, since a real one's defects can outnumber so few carriers.", "Each mass is that of one parabolic band with as many holes and the same conductivity or Seebeck coefficient. Those are of the holes alone, and count the undoped crystal's own among them.", "While one sign of carrier conducts, the coefficient depends on how the relaxation time changes with energy, and not on its length. The second set of values has scattering in proportion to the density of states, which in doped crystals missed measurements by more, nearly always falling short, and sometimes had the wrong sign.", "The highest power factor is sought among the dopings of 10¹⁷ to 10²¹ per cm³ that give the coefficient the carriers' own sign, and leave the Fermi level within 0.5 eV of the gap.", "Doping only moves the Fermi level in the static crystal's bands, which is crude at 10²¹ per cm³. Phonon drag and polarons are left out, and whether the crystal can be so doped or so heated isn't calculated.", "The remaining notes are on the crystal's structure and ground state.", "The ground state's two gaps alone don't show whether spin–orbit coupling has inverted the bands.", "Without spin–orbit coupling, the gap in r²SCAN of a compound of Pb, Bi or Po can be far wider than the real one, as it is in PbTe and Bi₂Te₃.", "With spin–orbit coupling a gap in r²SCAN is usually too narrow, unless the bands are inverted, so it needn't be nearer the real one than the gap without."], "caution": "Some of these results are doubtful; see the notes after them.", "structure": {"cell": {"a": 8.955, "b": 5.354, "c": 9.745}, "sites": [["Ba", "4c", 0.0208, 0.25, 0.1816], ["Ca", "4c", 0.144, 0.25, 0.5724], ["Pb", "4c", 0.2758, 0.25, 0.8927]], "relaxed_in": "r²SCAN", "starting_structure": "a calculated one from the Materials Project"}, "values": {"net_doping_per_cm3": [1e+18, 1e+19, 1e+20, 1e+21], "seebeck_coefficient_microvolt_per_K": {"300 K": [541, 351, 160, 34], "600 K": [-81, 259, 231, 68], "900 K": [-94, -38, 217, 100]}, "seebeck_coefficient_with_scattering_by_density_of_states_microvolt_per_K": {"300 K": [457, 323, 131, -10], "600 K": [-279, -125, 177, 13], "900 K": [-191, -190, 2, 39]}, "seebeck_coefficient_by_axis_microvolt_per_K": {"a": {"300 K": [542, 346, 152, 18], "600 K": [163, 349, 217, 44], "900 K": [43, 106, 233, 79]}, "b": {"300 K": [542, 354, 164, 38], "600 K": [-115, 238, 238, 72], "900 K": [-104, -51, 215, 101]}, "c": {"300 K": [497, 377, 186, 111], "600 K": [-334, -112, 296, 169], "900 K": [-261, -244, 128, 197]}}, "conductivity_over_relaxation_time_1e18_per_ohm_m_s": {"300 K": [0.04, 0.39, 3.5, 19], "600 K": [0.3, 0.37, 2.7, 17], "900 K": [1.3, 1.3, 2.2, 13]}, "conductivity_over_relaxation_time_by_axis_1e18_per_ohm_m_s": {"a": {"300 K": [0.051, 0.51, 4.5, 19], "600 K": [0.2, 0.39, 3.1, 16], "900 K": [0.85, 0.88, 2.3, 13]}, "b": {"300 K": [0.067, 0.65, 5.9, 37], "600 K": [0.59, 0.68, 4.7, 31], "900 K": [2.6, 2.4, 4.0, 25]}, "c": {"300 K": [0.0021, 0.02, 0.19, 2.0], "600 K": [0.11, 0.057, 0.2, 2.4], "900 K": [0.54, 0.45, 0.33, 2.5]}}, "undoped_seebeck_coefficient_microvolt_per_K": {"300 K": -201, "600 K": -129, "900 K": -99}, "undoped_seebeck_coefficient_with_scattering_by_density_of_states_microvolt_per_K": {"300 K": -535, "600 K": -279, "900 K": -190}, "undoped_seebeck_coefficient_by_axis_microvolt_per_K": {"a": {"300 K": 256, "600 K": 107, "900 K": 36}, "b": {"300 K": -272, "600 K": -159, "900 K": -109}, "c": {"300 K": -579, "600 K": -338, "900 K": -262}}, "undoped_conductivity_over_relaxation_time_1e18_per_ohm_m_s": {"300 K": 0.0063, "600 K": 0.32, "900 K": 1.3}, "undoped_conductivity_over_relaxation_time_by_axis_1e18_per_ohm_m_s": {"a": {"300 K": 0.004, "600 K": 0.19, "900 K": 0.84}, "b": {"300 K": 0.013, "600 K": 0.63, "900 K": 2.6}, "c": {"300 K": 0.0024, "600 K": 0.13, "900 K": 0.55}}, "undoped_carriers_of_each_sign_per_cm3": {"300 K": 4.8e+16, "600 K": 3.1e+18, "900 K": 2e+19}, "fermi_level_below_the_valence_band_top_eV": {"300 K": [-0.11, -0.05, 0.02, 0.18], "600 K": [-0.21, -0.15, -0.03, 0.15], "900 K": [-0.23, -0.21, -0.1, 0.12]}, "conductivity_mass_in_electron_masses": {"300 K": [0.71, 0.72, 0.79, 1.4], "600 K": [0.99, 1.0, 1.1, 1.7], "900 K": [1.4, 1.4, 1.4, 2.1]}, "seebeck_mass_in_electron_masses": {"300 K": [1.5, 1.5, 1.4, 1.1], "600 K": [1.4, 1.4, 1.4, 1.2], "900 K": [1.4, 1.4, 1.3, 1.2]}, "highest_power_factor_over_relaxation_time_1e10_W_per_m_K2_s": {"300 K": 9.1, "600 K": 16, "900 K": 18}, "doping_at_that_power_factor_per_cm3": {"300 K": 8e+19, "600 K": 2e+20, "900 K": 4e+20}, "seebeck_coefficient_at_that_power_factor_microvolt_per_K": {"300 K": 175, "600 K": 175, "900 K": 166}, "gap_of_these_bands_eV": 0.32}, "ground_state": {"method": "r²SCAN", "program": "dft", "energy_above_hull_meV_per_atom": 0, "magnetic_order": "none"}, "notes_on_the_results": {"notes": ["The undoped crystal's own electrons and holes change the coefficient by 10 μV/K or more up to 10¹⁹ per cm³ at 600 K and up to 10²⁰ at 900 K, and the second set's often at heavier doping and lower temperature too. Those values, of which some even have their sign reversed, hang on the gap, and on giving electrons and holes the same relaxation time. r²SCAN usually makes a gap too narrow.", "The bands have a gap of 0.32 eV, against a gap of 0.51 eV without spin–orbit coupling.", "Within 0.3 eV of their top, the valence bands have maxima at a point near k = (0, 0.04, 0) (2 valleys) and at Γ (one valley, 0.18 eV lower). Here k is in the reciprocal axes of the conventional cell. Valleys with a barrier of under 15 meV between them count as one. Where two bands cross, the interpolation can make the crossing look like a valley.", "The sums count the calculated bands' states within 1.2 eV of the band edges, with BoltzTraP2's limit on the Fermi function's argument (fd._FD_XMAX) set to 60. For the second set, our script finds the mean squared velocity at each energy in bins of 0.005 meV, on up to eight randomly shifted k-meshes.", "BoltzTraP2 interpolated the bands from 447 k-points that symmetry leaves distinct, and misses further points near the edges by about 2 meV. The crystal's lattice planes lie up to 9.7 Å apart, so each k-point near a band edge was put on a line of 12 across the zone, at right angles to those planes. As a check, the sums were repeated with lines of half as many, and with a Fourier series that is smoother from one line to the next, each time with other random shifts. That changes the given tables of Seebeck coefficients and conductivities by 5% or less, with a coefficient's size taken as at least 86 μV/K and at most 500.", "The values without an axis are for grains of all orientations side by side. It can conduct under 5% as well along c as it does at best, so the coefficient there is of little use, and a few carriers of the other sign can set it."]}, "run_times": {"this_property": ["r²SCAN+SOC single point with band energies, 4 runs (12 atoms, 54 k-points): from 29 s (bands at 24 k-points) to 84 s (bands at 97 k-points) on 16 vCPUs (AMD EPYC), summing to 4.1 min.", "r²SCAN+SOC single point with band energies (12 atoms, 54 k-points, bands at 194 k-points): 2.0 min on 16 vCPUs (Intel Xeon).", "BoltzTraP2, band interpolation and Boltzmann transport, 3 runs (12 atoms, 16 bands): from 19 s to 27 s (both of those: 447 irreducible k-points) on 4 vCPUs (AMD EPYC), summing to 71 s.", "BoltzTraP2, band interpolation and search for valleys (12 atoms, 16 bands, 259 irreducible k-points): 8 s on 4 vCPUs (AMD EPYC).", "Together these used 1.7 vCPU-hours."]}}